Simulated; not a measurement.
{"property": "formation energy and charge levels of a defect in a 2D semiconductor or insulator", "host": "monolayer SnS₂ (1T)", "formula": "SnS2", "defect": "an interstitial of O inside the layer", "symbol": "O_i", "series": ["Interstitials in monolayer SnS₂, with what is put in changing", "Monolayers with O as an interstitial, with the host changing"], "method": "Plane-wave PAW DFT in our DFT code, on a free-standing monolayer that repeats only in its plane, with no symmetry and no vibrations. r²SCAN+rVV10 made 66 rough relaxations in a cell of 36 sites at one k-point, from different sites, remade bonds, random moves and net spins, and from the lowest neutral shapes among 120 relaxations in a learned potential. The search had no starts from the learned potential PET-MAD. In 3,051 other cases its starts gave a neutral form over 0.1 eV (4% of a typical gap) below the other first starts' in 1.0%, and such a form of another defect in 2.4%. That test covered only neutral states. r²SCAN+rVV10 relaxed the lowest few at each charge in the main cell of 108 sites at Γ, and HSE06, which has no dispersion here, relaxed the lowest few of those, and each charge's shape at the next. r²SCAN+rVV10 also tried HSE06's lowest. rev-vdW-DF2 relaxed only r²SCAN+rVV10's lowest, or failing that HSE06's. Each of these three functionals has its own lattice, which is held. Forces were brought under 0.025 eV/Å. The charges from −2 to +2 were tried. The screened hybrid is a single point on HSE06's structure. It is r²SCAN with a share of exact exchange that follows the sheet's calculated screening, from 13% at short range to 100% at long range. Spin–orbit coupling is only in the values that name it, which are single points with any moment along the normal. Each listed charge's lowest state in the main cell was tested by our DFT code's search for lower electronic states. A charged cell is corrected to a lone defect by our own form of the dielectric-slab correction (after Komsa and others, Phys. Rev. X 4, 031044), with r²SCAN+rVV10's static polarisabilities and the far atoms' potentials.", "lab_check_and_known_error": "This kind missed its lab check for levels, sites and ionisation energies, and passed it for the type of doping. The levels were measured by tunnelling in Mo and W dichalcogenides on substrates, while these sheets are free, and are themselves uncertain by 0.1 to 0.35 eV. With spin–orbit shifts added, HSE06's one-electron levels missed 21 measured depths by 0.30 eV on average (14% of the gap, against a mark of 10%), mostly by being shallower, and ordered 87% of clearly different pairs rightly. Its charge transition levels missed 12 by 0.29 eV (15%), the screened hybrid's by 0.27 (14%), and both ordered only 55% rightly. HSE06 had the measured type of doping in 24 of 26 cases, and the site, shape or spin in 10 of 14, some of them measured on thicker crystals, and two hosts' ionisation energies missed by 3% on average. Before doubtful measurements were set aside those were 25 of 29, 10 of 15 and, for three hosts, 6%. No formation energy was checked against a measurement. In r²SCAN+rVV10, and mostly in Mo and W dichalcogenides, a cell about twice as large moved formation energies and levels by 0.02 eV on average (under 1% of the mean energy or gap), though a shallow carrier's can move by 0.2. In that functional VASP repeated 49 formation energies to 0.02 eV on average (0.7% of their mean size), and 99 levels to under 0.01 eV (0.3% of the gap). In 59 cases from across this kind, a search with three times the starts found an HSE06 state that was over 0.1 eV lower (4% of a typical gap) at 10 of 195 charges, by up to 0.85 eV, though at none in a Mo or W dichalcogenide.", "definitions": "A defect counts as named while its guests stay near their sites and no other atom leaves its own by most of a bond. Other defects of the same atoms, such as swaps, weren't searched in full. Charge transition levels are thermodynamic, between the lowest shapes and spins found at each charge, and include the weakly screened energy of charging a sheet in vacuum. Of the band gaps, only the screened hybrid's and G₀W₀'s have that energy too, so a level just beyond another method's edge (a negative depth) can be inside a free sheet's gap. The screened hybrid's depths can be a few tenths of an eV too large, as its gap is mostly wider than G₀W₀'s and lacks spin–orbit coupling. A substrate or a dielectric would narrow the gap, and make donors and acceptors shallower. A carrier spreads over the cell if its mean weight on the outer half of the atoms is over 60% of that on all. A charge that is only such a carrier isn't counted, and a method that doesn't hold a charge has no value for its levels. A defect that is positive at mid-gap acts as a donor, and one that is negative as an acceptor, while a neutral one may still be a deep trap. There two charges are given where a level lies within 0.1 eV, and a neutral defect's spread carrier counts as given up. The screening length is 2π times the in-plane polarisability. One-electron levels are Kohn–Sham eigenvalues above that method's valence band, aligned by the far atoms with no charge correction. They're among the ten bands on either side of the last filled one, less those that spread over the cell. Without spin or spin–orbit coupling each holds two electrons. HSE06's solid reservoirs have r²SCAN+rVV10's cells, which are scaled to its own minimum unless they hold layers, chains or molecules. In a limit that is rich in one of the host's elements, the monolayer sets the other's, and no further compound is considered. A method in which the monolayer is unstable against its elements has no such limits. Heights count from the bent sheet, and nearest atoms are in Å from the defect's middle, with z along the normal. Moments are Hirshfeld's. A small v is a vacancy.", "notes": ["In HSE06 and r²SCAN+rVV10 neutral O_i is metastable, since the same atoms are lower as another defect, which is described at the end. No barrier between them was calculated, and no other neutral value is of that form.", "At the charge +2 the atoms ended in HSE06 as another defect than when neutral, or didn't settle, so the levels and the stable charges leave it out.", "At the charge -1, r²SCAN+rVV10 didn't hold a further electron at the defect.", "At the charge -2, r²SCAN+rVV10 didn't hold a further electron at the defect."], "host_values": {"lattice_constants_Å": {"HSE06": [3.66], "r²SCAN+rVV10": [3.655], "rev-vdW-DF2": [3.683]}, "bonds_in_HSE06_Å": {"Sn–S": [2.56]}, "band_gap_eV": {"HSE06": 2.52, "screened hybrid": 3.58, "r²SCAN+rVV10": 1.95, "rev-vdW-DF2": 1.48, "r²SCAN+rVV10 with spin–orbit coupling": 1.96, "G₀W₀ from r²SCAN, on HSE06's structure": 3.38}, "valence_band_from_the_vacuum_eV": {"HSE06": -7.44, "screened hybrid": -8.03, "r²SCAN+rVV10": -7.11, "rev-vdW-DF2": -6.95, "r²SCAN+rVV10 with spin–orbit coupling": -7.11}, "static_screening_length_in_r²SCAN+rVV10_Å": 46.2, "carriers_trapped_by_the_perfect_sheet": {"about": "In the same cells and methods, the sheet with no defect was searched for a pair of holes or of electrons that traps itself, from joined atoms and broken bonds, and in HSE06 for a single carrier, from a few distortions. A positive depth means that they are lower trapped than in the band, and a negative one that the state is metastable. No barrier to trapping was calculated, and none of this was checked against a measurement.", "states": [{"carriers": "two holes", "structure_in_HSE06": "Of the host's atoms, these have drawn together: S–S from 3.66 to 2.11 Å. Of the host's atoms, these have drawn apart: S–Sn from 2.56 to 3.73 Å and S–Sn from 2.56 to 3.74 Å. The sheet bends by 0.2 Å across the cell.", "transition": "(+2/0)", "above_the_valence_band_eV": {"HSE06": 0.08, "screened hybrid": 0.51, "r²SCAN+rVV10": -0.37}}]}, "formation_energy_eV_per_formula_unit": {"HSE06": -1.36, "r²SCAN+rVV10": -1.38, "rev-vdW-DF2": -1.11}}, "formation_energy_when_neutral_eV": {"caution": "Some of these results are doubtful; see the notes after them.", "from O₂ gas": {"HSE06": -0.46, "r²SCAN+rVV10": -0.68, "rev-vdW-DF2": -0.83}, "notes_on_the_results": {"caution": ["At the charge 0 the same atoms were 0.1 eV lower as another defect, in HSE06, which isn't counted."]}}, "energy_released_as_the_free_neutral_atom_joins_the_sheet_eV": {"HSE06": 3.18, "r²SCAN+rVV10": 3.51, "rev-vdW-DF2": 3.92}, "charge_with_the_Fermi_level_at_mid_gap": {"HSE06": "0", "screened hybrid": "0", "r²SCAN+rVV10": "0", "rev-vdW-DF2": "0"}, "charges_stable_within_the_gap": {"HSE06": [1, 0], "screened hybrid": [1, 0]}, "charge_transition_levels": [{"transition": "(+1/0)", "caution": "Some of these results are doubtful; see the notes after them.", "from_the_vacuum_eV": {"HSE06": -6.92, "screened hybrid": -7.0, "r²SCAN+rVV10": -6.94, "rev-vdW-DF2": -6.95, "r²SCAN+rVV10 with spin–orbit coupling": -6.94}, "above_the_valence_band_eV": {"HSE06": 0.52, "screened hybrid": 1.02, "r²SCAN+rVV10": 0.17, "rev-vdW-DF2": 0.0, "r²SCAN+rVV10 with spin–orbit coupling": 0.17}, "below_the_conduction_band_eV": {"HSE06": 2.0, "screened hybrid": 2.56, "r²SCAN+rVV10": 1.78, "rev-vdW-DF2": 1.48, "r²SCAN+rVV10 with spin–orbit coupling": 1.79}, "notes_on_the_results": {"caution": ["At the charge 0 the same atoms were 0.1 eV lower as another defect, in HSE06, which isn't counted."]}}], "agreement_of_the_methods": "HSE06, r²SCAN+rVV10 and rev-vdW-DF2 agree on the sign of the formation energy from the elements, and span 0.37 eV, or 45% of the largest. HSE06, screened hybrid, r²SCAN+rVV10 and rev-vdW-DF2 agree on its charge at mid-gap. From the vacuum, the 4 functionals' (+1/0) levels span 0.08 eV, or 3% of HSE06's gap.", "states": [{"charge": 1, "method": "HSE06", "net_spin_μB": 1, "structure": "One O lies 1.28 Å from the sheet's middle plane, with 1 S at 1.55 Å and 2 Sn at 2.43 Å. Of the host's atoms, these have drawn apart: S–Sn from 2.56 to 3.44 Å and S–Sn from 2.56 to 3.45 Å.", "largest_moments_μB": ["S 0.63", "O 0.19"], "Bader_charges_e": ["O -1.27"], "one_electron_levels_in_the_gap_eV": {"HSE06": ["1.45: down, empty, 76% on S, 14% on O, 10% on Sn"], "r²SCAN+rVV10 with spin–orbit coupling": ["0.65: empty"]}, "charge_correction_eV": 0.62, "nearest_atoms": ["O 0.00 0.00 1.29", "S -1.15 0.66 2.10", "Sn 1.36 1.42 -0.14", "Sn -0.55 -1.89 -0.14", "S 3.07 0.34 1.36", "S 1.24 -2.83 1.36", "S 1.23 -0.71 -1.51", "Sn -2.63 1.52 0.17", "S -0.68 2.38 -1.25", "S -2.40 -0.61 -1.25", "S 1.22 3.41 1.47", "S -2.35 -2.76 1.47", "Sn 3.10 -1.79 -0.09"]}, {"charge": 0, "method": "HSE06", "net_spin_μB": 0, "structure": "One O lies 0.96 Å from the sheet's middle plane, with 1 S at 1.65 Å and 2 Sn at 2.20 Å. Of the host's atoms, these have drawn apart: S–Sn from 2.56 to 3.31 Å and S–Sn from 2.56 to 3.32 Å. The sheet bends by 0.2 Å across the cell.", "Bader_charges_e": ["O -1.25"], "one_electron_levels_in_the_gap_eV": {"HSE06": ["0.06: filled, 84% on S, 8% on O, 8% on Sn", "0.41: filled, 84% on S, 9% on O, 7% on Sn"], "r²SCAN+rVV10 with spin–orbit coupling": ["0.07 (×2): filled", "0.46 (×2): filled"]}, "nearest_atoms": ["O 0.00 0.00 1.03", "S -1.10 0.64 2.07", "Sn 1.29 1.37 -0.10", "Sn -0.55 -1.80 -0.10", "S 1.26 -0.73 -1.57", "Sn -2.60 1.50 0.32", "S 3.09 0.32 1.36", "S 1.26 -2.84 1.36", "S -0.72 2.41 -1.22", "S -2.44 -0.58 -1.22", "S 1.21 3.41 1.49", "S -2.35 -2.76 1.49", "Sn 3.08 -1.78 -0.11"]}], "the_same_neutral_atoms_as_another_defect": {"lower_by_eV": {"HSE06": 0.12, "r²SCAN+rVV10": 0.07}, "method": "HSE06", "net_spin_μB": 0, "structure": "One O lies 0.29 Å beyond the sheet's outer plane of atoms, with 1 S at 1.57 Å and 1 Sn at 2.08 Å. Of the host's atoms, these have drawn apart: S–Sn from 2.56 to 3.25 Å. The sheet bends by 0.2 Å across the cell."}, "run_times": ["r²SCAN+rVV10 single point in our DFT code (36 atoms): 12 s on 4 vCPUs (AMD EPYC).", "r²SCAN+rVV10 rough relaxations of the search, up to eight in turn, in our DFT code, 13 runs (37 atoms): 119 to 936 s each on 4 vCPUs (AMD EPYC 9755).", "relaxations with a learned potential, and not DFT (37 atoms): 3 s on one shared H100.", "r²SCAN+rVV10 single point in our DFT code, 5 runs (108 to 109 atoms): 35 to 174 s each on 16 vCPUs (AMD EPYC, AMD EPYC 9755).", "r²SCAN+rVV10 relaxation in our DFT code, 8 runs (109 atoms): 142 to 382 s each on 16 vCPUs (AMD EPYC 9755, Intel Xeon 6975P-C).", "HSE06 single point in our DFT code (108 atoms): 15 s on one H200.", "HSE06 relaxation in our DFT code, 9 runs (109 atoms): 13 to 28 s each on one H100.", "r²SCAN+rVV10 search for a lower electronic state in our DFT code, 5 runs (109 atoms): 242 to 396 s each on 16 vCPUs (AMD EPYC 9755).", "HSE06 search for a lower electronic state in our DFT code, 5 runs (109 atoms): 38 to 59 s each on one H100.", "screened hybrid single point in our DFT code (108 atoms): 28 s on one H200.", "screened hybrid single point with a search for a lower electronic state in our DFT code, 3 runs (109 atoms): 45 to 118 s each on one H100.", "rev-vdW-DF2 single point in our DFT code (108 atoms): 37 s on 16 vCPUs (AMD EPYC).", "rev-vdW-DF2 relaxation with a search for a lower electronic state in our DFT code, 3 runs (109 atoms): 130 to 375 s each on 16 vCPUs (AMD EPYC 9755, Intel Xeon 6975P-C).", "r²SCAN+rVV10 spin–orbit single point in our DFT code (108 atoms): 14 s on one H200.", "r²SCAN+rVV10 spin–orbit single point with a search for a lower electronic state in our DFT code, 3 runs (109 atoms): 13 to 31 s each on one H100."]}